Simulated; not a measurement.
{"formula": "Mg2TaN3", "space_group": "C2/m", "property": "point defect", "of": {"defect": "Ta on Mg's site", "site": ["Mg", "2d", 0, 0.5, 0.5]}, "method": {"name": "DD-RSH-CAM supercell at one k-point, with the atoms held where r²SCAN left them after a search in PBEsol, and corrected for its size", "program": "VASP 6.6.1, with our DFT code for the band gap and the permittivities, and pydefect 0.10.1 for the correction", "known_error": "This sort of defect wasn't checked systematically, but donors' levels deeper than 0.1 eV were 0.4 eV from measured ones on average, and anion vacancies' 0.2 eV."}, "notes": ["The remaining notes are on the crystal's structure and ground state.", "The gap in r²SCAN is typically 20 to 30% too narrow, by our tests."], "caution": "Some of these results are doubtful; see the notes after them.", "structure": {"cell": {"a": 5.35, "b": 9.251, "c": 5.351, "beta": 109.64}, "sites": [["Mg", "2a", 0, 0, 0], ["Mg", "2d", 0, 0.5, 0.5], ["Mg", "4g", 0, 0.3372, 0], ["Ta", "4h", 0, 0.168, 0.5], ["N", "4i", 0.2308, 0, 0.7377], ["N", "8j", 0.2479, 0.1743, 0.2672]], "relaxed_in": "r²SCAN", "starting_structure": "a guess, made by putting other elements into another crystal's structure, and relaxing or resizing it with learned potentials"}, "values": {"stable_charges": null, "transition_levels": null}, "ground_state": {"method": "r²SCAN", "program": "our DFT code", "energy_above_hull_meV_per_atom": 0, "magnetic_order": "none"}, "notes_on_the_results": {"notes": ["Charges from +3 to +1 were calculated, in a supercell of 96 atoms whose images lie 10.7 Å apart. There, at one mean-value k-point, away from Γ, VASP relaxed 13 defect structures with PBEsol, and then, with r²SCAN, the best at each charge that the defect held. A relaxation stops, often at its first step in the second functional, once it is predicted to gain under 4 meV more in the first or 8 meV in the second, and that gain is counted. One that runs out of steps may have up to 50 meV left. The size correction (after Kumagai and Oba) uses a static permittivity of 22 to 81 by axis. Of three sites it is on the one that is lowest at a charge of +3, by 0.02 and 0.09 eV in PBEsol. Its other charges were started only there, and on another site its levels may differ.", "VASP then ran DD-RSH-CAM on three of the defect's structures and on the perfect cell, with the atoms held. Those are the states that were stable in r²SCAN or might become so, with any other spin that lay lowest in PBEsol but that neither of the two could hold, and the hybrid hasn't tested any other charge. The valence-band top is the perfect cell's highest level, moved by r²SCAN's step from its k-point to the true top, and the gap of 2.4 eV is DD-RSH-CAM's by our DFT code. These values leave out spin–orbit coupling, which narrows the ground state's gap by 0.03 eV. DD-RSH-CAM's share of exact exchange falls from 100% at short range to 14% at long range, which is the inverse of the crystal's electronic permittivity, and is half way between at 0.3 Å. Where a band edge is made of d levels whose shell isn't full, DD-RSH-CAM's gap can be far too wide: by 1 to 3 eV in the monoxides from MnO to NiO (Liu et al., 2020, J. Phys.: Condens. Matter 32, 015502). In our tests it is 0.7 eV too wide in TiO₂, whose shell is empty, and in LiCoO₂, whose cobalt has no moment, it is 6.5 eV where HSE06 gives 4.2.", "Its levels in DD-RSH-CAM aren't settled, since at a charge of +1 a carrier has a wide orbital, which in so small a cell gains up to 0.2 eV too much by exchange with itself.", "Counting from the valence-band top, the study from r²SCAN's energies, in HSE06's gap of 2.1 eV, has (+3/+2) shallow, about 0.02 eV from the conduction-band bottom by a hydrogen-like model; (+2/+1) shallow, under 0.01 eV from the conduction-band bottom by a hydrogen-like model; (+1/0) shallow, under 0.01 eV from the conduction-band bottom by a hydrogen-like model.", "These further numbers aren't settled. By DD-RSH-CAM's own states, at +3, +2 and +1, (+3/+1) lies 0.23 eV below the conduction-band bottom. The energy of so spread an electron depends on the cell. At its one k-point, the perfect crystal's lowest empty level lies 0.35 eV above the conduction-band bottom, and the electron gains up to 0.25 eV by exchange with itself."]}, "run_times": {"this_property": ["Our DFT code, r²SCAN DFPT permittivity and Born charges with their ground state (12 atoms, 5×5×5 k-mesh, further k-points of its own for the field's response): 19 s on 16 vCPUs (AMD EPYC).", "Our DFT code, RPA@r²SCAN dielectric matrix at one q-point with its ground state (12 atoms, 5 k-points, 1,119 empty bands, 150 eV screening cutoff): 12 s on 16 vCPUs (AMD EPYC).", "Our DFT code, DD-RSH-CAM single point (12 atoms, 84 k-points): 44 s on 16 vCPUs (AMD EPYC).", "Our DFT code, DD-RSH-CAM's screened stand-in single point with band energies (12 atoms, 84 k-points, bands at 2 k-points): 35 s on 16 vCPUs (AMD EPYC).", "Our DFT code, r²SCAN single point (12 atoms, 84 k-points): 6 s on 4 vCPUs (AMD EPYC).", "Our DFT code, HSE06 single point with band energies (12 atoms, 84 k-points, bands at 2 k-points): 51 s on 16 vCPUs (AMD EPYC).", "Our DFT code, r²SCAN single point with band energies (12 atoms, 180 k-points, bands at 4 k-points): 6 s on 4 vCPUs (AMD EPYC).", "Our DFT code, r²SCAN DFPT Γ-point phonons, permittivity and Born charges with their ground state (12 atoms, 5×5×5 k-mesh, further k-points of its own for the field's response): 26 s on 16 vCPUs (AMD EPYC).", "pydefect, finite-size charge corrections, 20 runs: 2 to 4 s each on 4 vCPUs, summing to 59 s.", "Its runs, timed or not, include those on the perfect crystal, and the semilocal search for the defect's structures."]}}